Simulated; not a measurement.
{"formula": "Cu2ZnSiTeSe3", "space_group": "Cm", "property": "phonon spectrum", "method": {"name": "harmonic phonons by finite displacements in r²SCAN", "program": "The DFT code for the forces and phonopy 4.13 for the dynamical matrices, with our own scripts for the force constants, their interpolation and the sums", "known_error": "In our tests of r²SCAN on insulators without moments, the highest optical frequency at Γ, without any longitudinal shift, was typically 1.3% from the measured one (91 crystals) and the entropy at 298 K 1.2% (62), with nine in ten within about 6 and 4%, but one soft polar mode was 30% too low. Those tests had phonopy's usual interpolation, and not this one, which hasn't been tested against measurement. It's least sure for the softest sound waves, which it can make too stiff or too soft, and so for the displacements, above all in layers, chains or molecules."}, "notes": ["The force constants are from frozen waves at 6 distinct wavevectors, on a superlattice that is at least 11 Å across.", "The LO–TO splitting is from Born charges and ε∞ found by perturbation theory with r²SCAN.", "The optical frequencies at Γ are without the shift of the longitudinal modes.", "The sums over the modes are given whether or not the crystal survives to each temperature, and leave out anharmonicity and thermal expansion.", "An instability between the calculated wavevectors could be missed, as could a weak one to a uniform strain.", "The Debye temperature is that of a Debye spectrum with the same mean frequency, and can lie far from the usual one, which rests on the sound waves.", "Wavevectors q are in the reciprocal axes of the conventional cell. After ≡ comes the shortest equivalent one.", "The values leave out spin–orbit coupling.", "The remaining notes are on the crystal's structure and ground state.", "r²SCAN puts Cu's and Ag's filled d levels too high, so such a compound's gap is typically 0.6 to 1.1 eV too narrow, and can close."], "structure": {"cell": {"a": 8.013, "b": 7.932, "c": 6.888, "beta": 124.97}, "sites": [["Cu", "4b", 0, 0.2351, 0], ["Zn", "2a", 0.4957, 0, 0.4789], ["Si", "2a", 0.9779, 0, 0.4797], ["Te", "2a", 0.3614, 0, 0.7488], ["Se", "2a", 0.873, 0, 0.7303], ["Se", "4b", 0.3649, 0.264, 0.2343]], "relaxed_in": "r²SCAN", "starting_structure": "a calculated one from the Open Quantum Materials Database"}, "values": {"has_imaginary_modes": false, "highest_frequency_cm-1": 401, "optical_frequencies_at_gamma_cm-1": [62, 62, 73, 94, 98, 100, 152, 156, 162, 168, 169, 183, 188, 190, 192, 197, 208, 210, 357, 360, 390], "highest_longitudinal_frequency_at_gamma_cm-1": 401, "frequencies_at_zone_boundary_cm-1": {"q = (1, 0, 0) ≡ (0, 1, 0)": [45, 55, 55, 57, 59, 67, 83, 86, 138, 143, 146, 154, 174, 177, 180, 190, 194, 198, 201, 201, 210, 363, 378, 397], "q = (1, 0, 1/2)": [47, 53, 53, 57, 58, 72, 86, 89, 134, 142, 151, 152, 176, 177, 181, 188, 191, 196, 197, 204, 210, 366, 377, 395], "q = (0, 0, 1/2)": [52, 53, 58, 61, 61, 80, 81, 88, 111, 119, 161, 163, 177, 180, 184, 191, 191, 193, 198, 200, 203, 368, 370, 401], "q = (1/2, 1/2, 0)": [55, 59, 63, 64, 75, 88, 94, 96, 117, 126, 144, 154, 171, 178, 181, 186, 193, 199, 201, 203, 207, 365, 376, 378], "q = (1/2, 1/2, 1/2)": [55, 56, 61, 64, 76, 86, 92, 98, 122, 128, 144, 152, 165, 178, 183, 188, 194, 198, 201, 205, 205, 364, 368, 385]}, "dispersion_cm-1": {"(ζ, 0, 0)": {"ζ = 0": [0, 0, 0, 62, 63, 73, 94, 98, 100, 154, 156, 163, 168, 169, 183, 188, 191, 194, 198, 210, 211, 357, 370, 392], "ζ = 1/4*": [26, 29, 56, 62, 68, 71, 90, 95, 100, 152, 155, 156, 172, 172, 182, 188, 190, 196, 200, 208, 209, 361, 371, 388], "ζ = 1/2*": [42, 47, 59, 67, 69, 85, 87, 94, 108, 147, 149, 151, 174, 176, 181, 190, 190, 197, 200, 204, 207, 367, 373, 385], "ζ = 3/4*": [46, 53, 58, 61, 68, 74, 83, 84, 135, 142, 146, 151, 175, 175, 180, 193, 194, 195, 200, 201, 209, 366, 376, 392], "ζ = 1": [45, 55, 55, 57, 59, 67, 83, 86, 138, 143, 146, 154, 174, 177, 180, 190, 194, 198, 201, 201, 210, 363, 378, 397]}, "(0, ζ, 0)": {"ζ = 0": [0, 0, 0, 62, 62, 73, 94, 98, 100, 152, 162, 164, 168, 169, 183, 190, 191, 197, 197, 208, 211, 360, 373, 390], "ζ = 1/4*": [21, 29, 44, 62, 68, 72, 90, 92, 105, 151, 155, 160, 169, 171, 185, 189, 191, 197, 199, 207, 210, 362, 373, 386], "ζ = 1/2*": [38, 53, 60, 66, 68, 78, 82, 95, 105, 143, 152, 158, 169, 175, 184, 192, 192, 196, 201, 206, 207, 367, 371, 385], "ζ = 3/4*": [49, 55, 57, 60, 68, 72, 80, 87, 124, 143, 150, 154, 170, 177, 182, 193, 194, 196, 199, 204, 208, 366, 375, 392], "ζ = 1": [45, 55, 55, 57, 59, 67, 83, 86, 138, 143, 146, 154, 174, 177, 180, 190, 194, 198, 201, 201, 210, 363, 378, 397]}, "(0, 0, ζ)": {"ζ = 0": [0, 0, 0, 62, 62, 73, 94, 98, 100, 154, 156, 163, 168, 169, 183, 188, 190, 192, 197, 210, 210, 357, 361, 401], "ζ = 1/8*": [19, 19, 30, 62, 62, 71, 92, 97, 98, 153, 157, 162, 170, 171, 183, 188, 190, 192, 197, 209, 209, 359, 362, 400], "ζ = 1/4*": [35, 35, 58, 62, 63, 66, 88, 94, 94, 146, 159, 162, 174, 174, 184, 187, 190, 192, 197, 207, 207, 362, 365, 400], "ζ = 3/8*": [47, 48, 60, 61, 62, 77, 84, 90, 97, 133, 161, 163, 176, 178, 184, 188, 191, 192, 197, 202, 205, 366, 368, 401], "ζ = 1/2": [52, 53, 58, 61, 61, 80, 81, 88, 111, 119, 161, 163, 177, 180, 184, 191, 191, 193, 198, 200, 203, 368, 370, 401]}}, "density_of_states": {"bin_width_cm-1": 25, "percent_of_modes": [0, 4, 18, 12, 3, 8, 10, 23, 10, 0, 0, 0, 0, 0, 8, 4, 0]}, "mean_frequency_cm-1": 165, "mean_frequency_by_element_cm-1": {"Cu": 123, "Zn": 134, "Si": 334, "Te": 124, "Se": 159}, "debye_temperature_of_the_mean_frequency_K": 316, "widest_gap_cm-1": 146, "branch_groups": [{"branches": 21, "range_cm-1": [0, 211], "kinetic_energy_percent": {"Se": 41, "Cu": 29, "Zn": 14, "Te": 14}}, {"branches": 3, "range_cm-1": [357, 401], "kinetic_energy_percent": {"Si": 85, "Se": 12}}], "zero_point_energy_meV_per_atom": 30.6, "vibrational_free_energy_meV_per_atom": {"50 K": 30, "100 K": 25, "200 K": 4, "298 K": -29, "600 K": -170, "1000 K": -417}, "vibrational_entropy_J_per_K_mol_atoms": {"50 K": 4.9, "100 K": 13.5, "200 K": 26.8, "298 K": 35.9, "600 K": 52.7, "1000 K": 65.3}, "isochoric_heat_capacity_J_per_K_mol_atoms": {"50 K": 8.5, "100 K": 16.2, "200 K": 21.7, "298 K": 23.3, "600 K": 24.5, "1000 K": 24.8}, "isochoric_specific_heat_at_298_K_J_per_g_K": 0.319, "mean_on_site_force_constant_N_per_m": {"Cu": 68, "Zn": 82, "Si": 201, "Te": 149, "Se": 142}, "rms_displacement_along_one_axis_at_298_K_Å": {"Cu": 0.126, "Zn": 0.116, "Si": 0.09, "Te": 0.096, "Se": 0.096}, "rms_displacement_along_one_axis_at_0_K_Å": {"Cu": 0.053, "Zn": 0.05, "Si": 0.049, "Te": 0.038, "Se": 0.042}, "rms_displacement_by_axis_at_298_K_Å": {"Cu": {"a": 0.126, "b": 0.127, "c": 0.126}, "Zn": {"a": 0.111, "b": 0.119, "c": 0.115}, "Si": {"a": 0.089, "b": 0.092, "c": 0.089}, "Te": {"a": 0.092, "b": 0.101, "c": 0.098}, "Se": {"a": 0.097, "b": 0.096, "c": 0.094}}}, "ground_state": {"method": "r²SCAN", "program": "dft", "energy_above_hull_meV_per_atom": 30, "magnetic_order": "none"}, "notes_on_the_results": {"notes": ["For the interpolation, each force constant, apart from the dipoles' part, which is summed by Ewald's method, is shared among its pair's periodic images, with weights that fall as the seventh power of their distance, and the shares are then adjusted to meet Born and Huang's conditions of rotational invariance and zero stress. That leaves the modes at the superlattice's own wavevectors as they were calculated.", "The zone's boundary is listed only where a wave doubles the cell. The softest mode there has 46% of its kinetic energy on Cu, 34% on Te and 20% on Se, and moves the atoms mostly along b. Cu moves furthest.", "The dispersion's lines are in the reciprocal axes of the conventional cell, and run from Γ up to the wave that doubles the primitive cell. A point with * is interpolated, which is least sure for the lowest branches, and can make a real mode imaginary, or an imaginary one real. At ζ = 0 the longitudinal modes have their shift for that direction."]}, "run_times": {"this_property": ["r²SCAN single point (8 atoms, 288 k-points): 65 s on 4 vCPUs (AMD EPYC).", "r²SCAN single point, 120 runs: from 24 s (8 atoms, 288 k-points) to 56 s (16 atoms, 144 k-points) on 16 vCPUs (AMD EPYC), summing to 77 min.", "r²SCAN DFPT permittivity and Born charges with their ground state (8 atoms, 245 k-points, further k-points of its own for the field's response): 96 s on 16 vCPUs (AMD EPYC).", "phonopy, phonon spectrum and thermal properties from given force constants (8 atoms): 2 s on 4 vCPUs (AMD EPYC).", "phonopy, phonon spectrum and thermal properties from given force constants (8 atoms): 8 s on 1 vCPU (Intel Xeon).", "phonopy, phonon density of states from given force constants (8 atoms): 2 s on 1 vCPU (Intel Xeon).", "phonopy, phonon dispersion from given force constants (8 atoms): 1 s on 1 vCPU (Intel Xeon).", "Together these used 21 vCPU-hours."]}}